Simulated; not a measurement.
{"formula": "La2PtAg3", "space_group": "Pmm2", "property": "Bader charges", "method": {"name": "r²SCAN, with Bader's analysis of the density", "program": "our DFT code", "known_error": "In our tests on over 100 crystals, our DFT code's and VASP's mean charges of an element differed by 0.01 e in the median, and by about 0.3 e at most, in perchlorates, where our DFT code's match a calculation with all the electrons."}, "notes": ["Sites are numbered by element in the order of the structure's list, and are given only where an element's atoms differ by 0.05 e or more.", "A Bader charge is not an oxidation state: in a salt it's usually smaller, and in an alloy it also counts how the atoms share the space.", "Our own script averages the atoms' charges, and gives any maximum of the density on a bond between two like atoms of a non-metal or metalloid to those atoms.", "Electrons between the atoms, as in an electride, count as an atom's unless the density has a maximum there.", "The values leave out spin–orbit coupling."], "structure": {"cell": {"a": 3.755, "b": 4.796, "c": 8.092}, "sites": [["La", "1a", 0, 0, 0], ["La", "1b", 0, 0.5, 0.4467], ["Pt", "1c", 0.5, 0, 0.2983], ["Ag", "1c", 0.5, 0, 0.6384], ["Ag", "1d", 0.5, 0.5, 0.1293], ["Ag", "1d", 0.5, 0.5, 0.7951]], "relaxed_in": "r²SCAN", "starting_structure": "a calculated one from the Alexandria database"}, "values": {"mean_charges_e": {"La": 1.55, "Pt": -1.31, "Ag": -0.6}, "charges_of_unlike_sites_e": {"Ag1": -0.55, "Ag2": -0.62, "Ag3": -0.63}, "mean_basin_volumes_Å3": {"La": 22.7, "Pt": 26.8, "Ag": 24.5}}, "ground_state": {"method": "r²SCAN", "program": "our DFT code", "energy_above_hull_meV_per_atom": 70, "magnetic_order": "none"}, "run_times": {"this_property": ["Our DFT code, r²SCAN single point with Bader charges (6 atoms, 594 k-points): 48 s on 4 vCPUs (Intel Xeon)."]}}